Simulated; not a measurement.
{"formula": "Ge4Se3S", "space_group": "P-1", "property": "Seebeck coefficient against doping and temperature", "of": {"carriers": "holes"}, "method": {"name": "Boltzmann equation at a constant relaxation time, on HSE06's bands with spin–orbit coupling, as our own script fitted them to its levels and r²SCAN's", "program": "The DFT code and BoltzTraP2 26.3.1", "known_error": "In our only tests with gaps over 1 eV in r²SCAN, on three oxides and TiCoSb, whose gaps reach 2.2 eV, it fell short of all 14 measured coefficients, typically by a third. Our checks add no k-points between the lines that a note describes, so a value can occasionally be off by several times what they show, above all where many bands cross near an edge, as in a supercell."}, "notes": ["Each mass is that of one parabolic band with as many holes and the same conductivity or Seebeck coefficient.", "The values without an axis are for grains of all orientations side by side. In so low a symmetry the axes are the conductivity's principal ones, which are found anew at each doping and temperature.", "While one sign of carrier conducts, the coefficient depends on how the relaxation time changes with energy, and not on its length. The second set of values has scattering in proportion to the density of states, which in doped crystals missed measurements by more, nearly always falling short, and sometimes had the wrong sign.", "Doping only moves the Fermi level in the static crystal's bands, which is crude at 10²¹ per cm³. Phonon drag and polarons are left out, and whether the crystal can be so doped or so heated isn't calculated.", "The remaining notes are on the crystal's structure and ground state.", "The gap in r²SCAN+rVV10 is typically 20 to 30% too narrow, by our tests."], "values": {"net_doping_per_cm3": [1e+18, 1e+19, 1e+20, 1e+21], "seebeck_coefficient_microvolt_per_K": {"300 K": [525, 330, 162, 54], "600 K": [647, 450, 261, 104], "900 K": [706, 511, 316, 140]}, "seebeck_coefficient_with_scattering_by_density_of_states_microvolt_per_K": {"300 K": [466, 270, 96, 36], "600 K": [560, 363, 177, 64], "900 K": [624, 429, 238, 92]}, "seebeck_coefficient_by_axis_microvolt_per_K": {"best conducting": {"300 K": [511, 316, 145, 49], "600 K": [624, 427, 239, 92], "900 K": [684, 490, 296, 130]}, "second": {"300 K": [545, 350, 185, 80], "600 K": [656, 458, 265, 128], "900 K": [742, 545, 349, 157]}, "third": {"300 K": [541, 345, 177, 32], "600 K": [684, 486, 297, 90], "900 K": [703, 508, 311, 130]}}, "conductivity_over_relaxation_time_1e18_per_ohm_m_s": {"300 K": [0.03, 0.3, 3.1, 30], "600 K": [0.031, 0.31, 3.1, 29], "900 K": [0.03, 0.3, 3.0, 28]}, "conductivity_over_relaxation_time_by_axis_1e18_per_ohm_m_s": {"best conducting": {"300 K": [0.051, 0.5, 4.8, 36], "600 K": [0.045, 0.44, 4.3, 34], "900 K": [0.039, 0.39, 3.8, 32]}, "second": {"300 K": [0.021, 0.21, 2.4, 30], "600 K": [0.025, 0.25, 2.6, 30], "900 K": [0.026, 0.26, 2.7, 30]}, "third": {"300 K": [0.018, 0.18, 2.0, 25], "600 K": [0.023, 0.23, 2.4, 23], "900 K": [0.024, 0.24, 2.4, 21]}}, "undoped_seebeck_coefficient_microvolt_per_K": {"600 K": -635, "900 K": -422}, "undoped_seebeck_coefficient_with_scattering_by_density_of_states_microvolt_per_K": {"600 K": -574, "900 K": -399}, "undoped_seebeck_coefficient_by_axis_microvolt_per_K": {"best conducting": {"600 K": -731, "900 K": -521}, "second": {"600 K": -627, "900 K": -432}, "third": {"600 K": -362, "900 K": -157}}, "undoped_conductivity_over_relaxation_time_1e18_per_ohm_m_s": {"600 K": 1.1e-05, "900 K": 0.0023}, "undoped_conductivity_over_relaxation_time_by_axis_1e18_per_ohm_m_s": {"best conducting": {"600 K": 1.9e-05, "900 K": 0.0036}, "second": {"600 K": 8.8e-06, "900 K": 0.0019}, "third": {"600 K": 6.3e-06, "900 K": 0.0014}}, "undoped_carriers_of_each_sign_per_cm3": {"600 K": 100000000000000.0, "900 K": 2.3e+16}, "fermi_level_below_the_valence_band_top_eV": {"300 K": [-0.09, -0.03, 0.06, 0.22], "600 K": [-0.24, -0.12, 0.01, 0.21], "900 K": [-0.42, -0.24, -0.06, 0.19]}, "conductivity_mass_in_electron_masses": {"300 K": [0.95, 0.95, 0.92, 0.93], "600 K": [0.92, 0.92, 0.91, 0.97], "900 K": [0.95, 0.95, 0.95, 1.0]}, "seebeck_mass_in_electron_masses": {"300 K": [1.3, 1.3, 1.5, 1.8], "600 K": [1.6, 1.7, 1.7, 1.9], "900 K": [1.8, 1.8, 1.8, 1.8]}, "highest_power_factor_over_relaxation_time_1e10_W_per_m_K2_s": {"300 K": 13, "600 K": 33, "900 K": 54}, "doping_at_that_power_factor_per_cm3": {"300 K": 4e+20, "600 K": 6e+20, "900 K": 9e+20}, "seebeck_coefficient_at_that_power_factor_microvolt_per_K": {"300 K": 93, "600 K": 137, "900 K": 150}, "with_a_coefficient_of_at_least_100_microvolt_per_K": {"highest_power_factor_over_relaxation_time_1e10_W_per_m_K2_s": {"300 K": 13}, "doping_at_that_power_factor_per_cm3": {"300 K": 4e+20}, "seebeck_coefficient_at_that_power_factor_microvolt_per_K": {"300 K": 100}}, "gap_of_these_bands_eV": 1.43}, "structure": {"cell": {"a": 5.877, "b": 5.877, "c": 11.481, "alpha": 101.78, "beta": 102.24, "gamma": 100.62}, "sites": [["Ge", "2i", 0.1279, 0.2457, 0.1247], ["Ge", "2i", 0.2415, 0.6162, 0.6207], ["Ge", "2i", 0.244, 0.8698, 0.3799], ["Ge", "2i", 0.3624, 0.255, 0.8678], ["Se", "2i", 0.2074, 0.6968, 0.1511], ["Se", "2i", 0.2975, 0.8065, 0.8499], ["Se", "2i", 0.3034, 0.2988, 0.3547], ["S", "2i", 0.1889, 0.2113, 0.6501]], "relaxed_in": "r²SCAN+rVV10", "starting_structure": "an ordered model of a disordered alloy, made by putting other elements into a structure from the Materials Project or the Crystallography Open Database and relaxing it with the learned potential PET-OMat"}, "ground_state": {"method": "r²SCAN+rVV10", "program": "dft", "energy_above_hull_meV_per_atom": 31, "magnetic_order": "none"}, "notes_on_the_results": {"notes": ["The bands are r²SCAN's, corrected by a fit to HSE06's own levels at 40 k-points. Near the edges the fit misses a point that is left out of it by about 6 meV, on average.", "The bands have a gap of 1.43 eV, against a gap of 1.12 eV in r²SCAN with spin–orbit coupling.", "Within 0.3 eV of their top, the valence bands have maxima at Γ (one valley), at a point near k = (0.32, −0.31, 0) (2 valleys, 0.09 eV lower) and at a point near k = (0.4, −0.42, 0.22) (2 valleys, 0.28 eV lower). Here k is in the reciprocal axes of the conventional cell. Valleys with a barrier of under 15 meV between them count as one. Where two bands cross, the interpolation can make the crossing look like a valley.", "The sums count the calculated bands' states within 1.2 eV of the band edges, with BoltzTraP2's limit on the Fermi function's argument (fd._FD_XMAX) set to 60. For the second set, our script finds the mean squared velocity at each energy in bins of 0.005 meV, on up to eight randomly shifted k-meshes.", "BoltzTraP2 interpolated the bands from 3,979 k-points that symmetry leaves distinct, and misses further points near the edges by about 1 meV. The crystal's lattice planes lie up to 10.9 Å apart, so each k-point near a band edge was put on a line of 16 across the zone, at right angles to those planes. As a check, the sums were repeated with lines of half as many, and with a Fourier series that is smoother from one line to the next, each time with other random shifts. That changes the given tables of Seebeck coefficients and conductivities by 3% or less, with a coefficient's size taken as at least 86 μV/K and at most 500.", "The undoped values hang on the gap, and the coefficient above all on the assumption that electrons and holes have the same relaxation time. At 600 and 900 K they hold only for a perfect crystal, since a real one's defects can outnumber so few carriers. At 300 K so few carriers cross the gap that they aren't given.", "The highest power factor is sought among the dopings of 10¹⁷ to 10²¹ per cm³ that give the coefficient the carriers' own sign, and leave the Fermi level within 0.5 eV of the gap. At 300 K its coefficient is under 100 μV/K in size, so the carriers' own conduction of heat would leave a poor thermoelectric."]}, "run_times": {"this_property": ["r²SCAN single point (16 atoms, 32 k-points): 13 s on 4 vCPUs (AMD EPYC).", "r²SCAN single point (16 atoms, 140 k-points): 18 s on 16 vCPUs (AMD EPYC).", "r²SCAN single point with band energies, 2 runs (16 atoms, 32 k-points): 13 s (bands at 82 k-points) and 20 s (bands at 133 k-points) on 16 vCPUs (AMD EPYC).", "r²SCAN single point with band energies (16 atoms, 32 k-points, bands at 15 k-points): 17 s on 4 vCPUs (AMD EPYC).", "r²SCAN+SOC single point with band energies, 64 runs (16 atoms, 32 k-points): from 27 s (bands at 10 k-points) to 5.4 min (bands at 67 k-points) on 16 vCPUs, summing to 2.0 h.", "Gaussian-process model of a hybrid's correction to the bands, 3 runs: 2 s each on 4 vCPUs (AMD EPYC), summing to 6 s.", "HSE06+SOC single point with band energies, 5 runs (16 atoms, 18 k-points, bands at 6 k-points, light settings): 2.1 to 2.6 min each on 32 vCPUs (AMD EPYC), summing to 12 min.", "BoltzTraP2, band interpolation and Boltzmann transport, 3 runs (16 atoms, 15 bands): from 46 s (1,991 irreducible k-points) to 2.5 min (3,979 irreducible k-points) on 4 vCPUs (AMD EPYC), summing to 5.3 min.", "BoltzTraP2, band interpolation and search for valleys (16 atoms, 15 bands, 611 irreducible k-points): 8 s on 4 vCPUs (AMD EPYC).", "Together these used 40 vCPU-hours."]}}